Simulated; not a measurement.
{"formula": "Ag3InF6", "space_group": "R-3c", "property": "lattice thermal conductivity", "of": {"temperature_K": 300}, "method": {"name": "harmonic phonons by finite displacements in r²SCAN", "program": "Our DFT code for the forces and phonopy 4.13 for the interpolation, with our own scripts for the force constants and sums", "known_error": "In our tests of r²SCAN, 11 of 136 crystals with a measured structure had an imaginary mode, and in 7 crystals whose lowest mode was at 20i to 73i cm⁻¹, VASP's lay within 9 cm⁻¹ of it."}, "notes": ["Wavevectors q are in the reciprocal axes of the conventional cell.", "The remaining notes are on the crystal's structure and ground state.", "r²SCAN puts Cu's and Ag's filled d levels too high, so such a compound's gap is typically 1 to 2 eV too narrow, and can close."], "caution": "The crystal's structure or ground state is in some doubt; see the notes after the results.", "values": {"conductivity_W_per_m_K": null}, "structure": {"cell": {"a": 9.885, "c": 11.157}, "sites": [["Ag", "18e", 0.2243, 0, 0.25], ["In", "6b", 0, 0, 0], ["F", "36f", -0.0033, 0.1652, 0.6138]], "relaxed_in": "r²SCAN", "starting_structure": "a calculated one from the Open Quantum Materials Database"}, "ground_state": {"method": "r²SCAN", "program": "our DFT code", "energy_above_hull_meV_per_atom": 33, "magnetic_order": "none"}, "notes_on_the_results": {"notes": ["No conductivity was calculated, since the Boltzmann equation needs every phonon to be real.", "There are imaginary modes at 1 of the 4 wavevectors that were calculated. The lowest calculated mode is 18i cm⁻¹ at q = (0, 1/2, 1). It has 62% of its kinetic energy on Ag, 20% on In and 17% on F, and moves the atoms mostly along c. Ag moves furthest. So the crystal would probably distort at 0 K, unless zero-point motion prevents it. Heat can make such a structure stable, which harmonic phonons can't show.", "The remaining notes are on the crystal's structure and ground state.", "Another structure of this formula, one from the Materials Project in space group P2_1/c, lies 20 meV per atom below the crystal."]}, "run_times": {"this_property": ["Our DFT code, r²SCAN single point (20 atoms, 128 k-points): 21 s on 4 vCPUs (AMD EPYC).", "Our DFT code, r²SCAN single point, 49 runs: from 19 s (20 atoms, 128 k-points) to 85 s (40 atoms, 64 k-points) on 16 vCPUs, summing to 39 min.", "Our DFT code, r²SCAN DFPT permittivity and Born charges with their ground state (20 atoms, 108 k-points, further k-points of its own for the field's response): 66 s on 16 vCPUs (AMD EPYC).", "phonopy, phonon spectrum and thermal properties from given force constants (20 atoms): 4 s on 4 vCPUs (AMD EPYC).", "phonopy, phonon density of states from given force constants (20 atoms): 2 s on 4 vCPUs (AMD EPYC).", "Together these used 11 vCPU-hours."]}}